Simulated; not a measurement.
{"material": "amorphous Ge₂₁Sb₅Te₇₄", "family": "selector and phase-change alloys", "design": {"base": "Te", "second": "Sb", "second_percent": 5, "third": "Ge", "third_percent": 21, "fourth": null, "fourth_percent": 0}, "nominal_atomic_percent": {"Ge": 21.0, "Sb": 5.0, "Te": 74.0}, "method": "One cell of this glass, which learned potentials quenched from the melt and DFT then relaxed. One cell's values scatter about the glass's. The melts were cooled under a load, which was chosen to bring six trial glasses near their measured densities. So fast a quench leaves more disorder than a real glass has, and the composition may really crystallise or unmix. The cells were relaxed in r²SCAN+rVV10 at one k-point, without spin, first by VASP and then more tightly by our DFT code, which moved this cell's atoms by up to 0.17 Å. The density, the neighbours, the spectrum and HSE06's levels are our DFT code's, of the cells as it left them. The moduli, the formation energy and any dielectric constant are VASP's, of the cells as VASP had left them. A cell counts as relaxed if no force is over 0.15 eV/Å. A learned potential proposes how the ions follow a strain or a field, and directions in which it slides are pinned. That can leave one cell's modulus a fifth too high. The moduli are Voigt's averages, an upper bound. Neighbours are counted within 0.4 Å of the sum of their covalent radii but not across four-membered rings, and their means are over the atoms. The mean bond length averages each kind of bond's median. The formation energy is from the elements' crystals and molecules, whose runs had their own cutoff and k-meshes, with no correction. The electrons' responses are plain r²SCAN's. The spectrum is our DFT code's, of independent electrons on a 2×2×2 mesh, with the empty bands raised by HSE06's shift. Tauc's line is fitted where α is 100,000 to 400,000 per cm. The index is at 1550 nm, from that spectrum alone. The index leaves out the defects' absorption, below the Tauc gap or under 0.25 eV in r²SCAN. From that cut up to the foot of the range of Tauc's fit, or to 0.2 eV above the cut if that is higher, ε₂ is capped by a curve of Tauc's form, (1 − cut/E)², which is scaled to meet the spectrum there, so that ε₂ falls to zero with no step. That shape is a choice. The cut, and the share of ε₂ that the cap keeps, are the whole glass's. A nearly gapless cell's index can be a fifth from the others'. In plain r²SCAN this cell's gap is 0.29 eV at Γ, but 0.13 eV on the spectrum's mesh, so a gap at Γ overstates its band gap.", "check_against_measurements": {"summary": "Against measurements on chalcogenide films and glasses, this method's mean error, and its root-mean-square error in a change, were: density 3% low and 4% (32 cases, and 1 with no value); Young's modulus 14% low and 20% (32 cases); index 7% high and 11% (18 cases); dielectric constant κ 4% high and 24% (8 cases, and 2 with no value); Tauc gap 22% low and 29% (27 cases). Over amorphous materials of all sorts, they were 1% high and 2% for 50 bond lengths, and 1% high and 13% for 53 coordination numbers. Between like materials the Tauc gap did no better than predicting no change. There were too few cases to judge dielectric constant κ. No formation energy or thermal conductivity was compared. The check didn't have the cap on the spectrum, or our DFT code's relaxation, spectra and levels, so the errors with those are untested.", "properties": {"density": {"bar": "met", "least_change_taken_as_resolved": "10%"}, "Young's modulus": {"bar": "missed, with an error in a change of 20%, against a bar of 13% and 44% for predicting no change", "least_change_taken_as_resolved": "22%"}, "refractive index": {"bar": "missed, with an error in a change of 11%, against a bar of 3.5% and 22% for predicting no change", "least_change_taken_as_resolved": "13%"}, "mean bond length": {"bar": "missed, with an error in a change of 2.7% among films, against a bar of 2% and 22% for predicting no change", "least_change_taken_as_resolved": "4%"}, "mean coordination number": {"bar": "missed, with an error in a change of 13% (15% among films), against a bar of 10% and 69% for predicting no change", "least_change_taken_as_resolved": "17%"}}, "failed": {"Tauc gap, between like materials": "an error in a change of 29%, against a bar of 9% and 24% for predicting no change"}}, "atoms_in_the_cell": {"Ge": 21, "Sb": 4, "Te": 73}, "density_g_per_cm3": 5.537, "youngs_modulus_gpa": null, "mean_coordination": 2.653, "mean_bond_length_angstrom": 2.724, "formation_energy_ev_per_atom": 0.056, "refractive_index": 4.527, "tauc_gap_ev": 0.633, "bulk_modulus_gpa": null, "shear_modulus_gpa": null, "hse06_gap_between_levels_at_gamma_ev": 0.46, "failures": ["It gave no response to a field. As VASP had left it, its gap in r²SCAN is under 0.25 eV, which is too narrow for a finite field."], "structure_from_the_learned_potential": {"cubic_cell_side_angstrom": 15.023, "positions_angstrom": {"Ge": [[2.798, 4.904, 9.585], [2.57, 11.789, 5.424], [9.585, 2.384, 5.331], [1.615, 0.697, 13.813], [4.82, 8.984, 8.511], [12.86, 0.663, 14.206], [5.499, 7.984, 0.094], [5.412, 1.762, 13.653], [13.383, 5.495, 14.876], [4.5, 7.021, 11.793], [1.677, 8.522, 10.0], [2.769, 10.251, 1.829], [10.732, 3.7, 12.535], [2.67, 3.823, 5.643], [14.543, 13.388, 11.462], [14.805, 4.312, 3.485], [11.022, 9.309, 4.036], [9.265, 0.46, 14.415], [8.249, 8.124, 6.343], [0.84, 3.143, 1.49], [13.259, 10.703, 9.08]], "Sb": [[10.527, 12.773, 11.736], [10.738, 12.598, 1.192], [0.512, 0.716, 6.923], [8.81, 6.629, 13.762]], "Te": [[12.019, 3.245, 4.791], [8.455, 6.999, 8.669], [4.347, 4.073, 13.076], [6.913, 5.868, 0.77], [4.102, 0.679, 0.644], [0.315, 13.19, 5.56], [1.656, 12.613, 1.62], [11.03, 4.246, 0.036], [10.793, 0.571, 1.496], [9.14, 14.785, 5.332], [11.168, 9.194, 9.181], [6.978, 14.158, 1.928], [4.769, 12.923, 13.777], [3.179, 6.774, 0.062], [2.675, 0.279, 8.71], [1.266, 6.269, 11.218], [6.248, 11.901, 5.675], [8.325, 12.177, 3.337], [5.479, 15.023, 11.702], [9.404, 8.146, 2.306], [5.207, 3.811, 6.3], [3.467, 3.133, 1.848], [7.332, 9.688, 9.235], [5.794, 8.42, 5.462], [13.06, 7.451, 13.162], [11.986, 4.269, 8.806], [1.755, 13.003, 9.989], [8.885, 13.242, 9.367], [0.41, 4.102, 14.095], [12.084, 1.57, 8.459], [1.1, 4.101, 7.736], [6.385, 12.379, 10.075], [12.865, 12.945, 14.172], [4.336, 12.86, 3.81], [9.607, 10.349, 5.975], [2.098, 1.464, 4.712], [13.071, 0.73, 4.273], [8.421, 13.037, 13.965], [12.603, 11.154, 3.14], [6.73, 8.499, 12.793], [9.263, 6.249, 4.736], [10.276, 9.776, 0.119], [13.017, 9.303, 0.22], [3.783, 9.628, 11.067], [0.116, 0.631, 1.07], [3.021, 2.694, 10.996], [11.876, 7.13, 5.343], [1.626, 9.016, 14.861], [1.98, 12.907, 13.792], [14.438, 7.567, 7.31], [5.988, 2.022, 9.665], [10.628, 9.878, 11.776], [1.95, 9.506, 4.233], [8.085, 3.016, 3.28], [8.636, 3.807, 7.342], [12.931, 4.51, 11.362], [14.561, 0.936, 11.888], [4.078, 11.752, 7.634], [14.955, 10.168, 11.004], [8.532, 4.791, 11.642], [11.71, 14.133, 6.087], [5.216, 6.019, 9.318], [2.058, 5.659, 3.938], [5.388, 10.083, 1.633], [5.937, 5.757, 4.463], [10.612, 1.058, 12.212], [2.184, 8.021, 7.504], [12.664, 13.242, 9.484], [13.701, 6.391, 2.229], [7.628, 2.43, 14.812], [14.158, 10.275, 6.686], [6.355, 0.988, 3.952], [8.671, 1.485, 8.906]]}}, "structure_relaxed_by_dft": {"cubic_cell_side_angstrom": 15.033, "positions_angstrom": {"Ge": [[2.966, 5.009, 9.427], [2.546, 11.763, 5.242], [9.633, 2.366, 5.219], [1.65, 0.702, 13.825], [4.842, 9.085, 8.487], [12.903, 0.84, 14.041], [5.536, 8.081, 0.105], [5.265, 1.657, 13.825], [13.378, 5.549, 14.98], [4.817, 7.118, 11.772], [1.741, 8.434, 10.103], [2.629, 10.251, 1.751], [10.78, 3.738, 12.648], [2.592, 3.722, 5.705], [14.518, 13.533, 11.454], [14.729, 4.265, 3.548], [11.022, 9.36, 4.136], [9.285, 0.563, 14.439], [8.163, 8.157, 6.365], [0.773, 3.135, 1.542], [13.375, 10.564, 9.125]], "Sb": [[10.599, 12.767, 11.704], [10.839, 12.7, 1.202], [0.554, 0.56, 6.996], [8.905, 6.686, 14.004]], "Te": [[12.115, 3.177, 4.841], [8.438, 7.125, 8.789], [4.116, 3.93, 13.186], [6.845, 5.941, 0.877], [3.906, 0.643, 0.799], [0.294, 13.109, 5.481], [1.48, 12.61, 1.573], [11.066, 4.243, 0.162], [10.891, 0.628, 1.469], [9.098, 14.798, 5.245], [11.216, 9.157, 9.247], [6.928, 14.049, 1.744], [4.701, 12.8, 13.819], [3.244, 6.838, 14.984], [2.722, 0.056, 8.731], [1.4, 6.147, 11.264], [6.301, 11.9, 5.447], [8.399, 12.132, 3.035], [5.412, 14.876, 11.948], [9.527, 8.154, 2.308], [5.133, 3.807, 6.347], [3.399, 3.143, 2.025], [7.282, 9.981, 9.171], [5.718, 8.353, 5.415], [13.053, 7.477, 13.252], [11.45, 4.378, 8.993], [1.671, 12.808, 9.969], [9.122, 13.249, 9.244], [0.438, 4.188, 14.196], [11.439, 1.646, 8.628], [1.072, 3.937, 7.807], [6.466, 12.714, 9.631], [13.03, 13.103, 13.984], [4.31, 12.941, 3.68], [9.478, 10.394, 6.0], [2.054, 1.354, 4.755], [13.07, 0.599, 4.333], [8.567, 13.087, 14.032], [12.64, 11.166, 3.204], [6.944, 8.595, 12.88], [9.256, 6.277, 4.809], [10.394, 9.849, 0.186], [13.131, 9.355, 0.307], [3.873, 9.623, 11.054], [0.033, 0.638, 1.005], [3.24, 2.671, 10.834], [11.8, 7.171, 5.53], [1.562, 8.989, 14.77], [1.891, 12.866, 13.806], [14.559, 7.379, 7.426], [6.147, 2.3, 10.147], [10.694, 9.883, 11.828], [1.856, 9.466, 4.137], [8.229, 3.015, 3.109], [8.62, 3.841, 7.165], [12.913, 4.492, 11.335], [14.624, 1.07, 11.736], [4.111, 11.756, 7.388], [14.997, 10.099, 11.126], [8.628, 4.974, 11.809], [11.669, 14.078, 6.093], [5.672, 6.209, 9.253], [2.053, 5.535, 3.942], [5.269, 10.174, 1.628], [5.872, 5.69, 4.489], [10.479, 1.141, 12.166], [2.297, 7.874, 7.585], [12.687, 13.111, 9.484], [13.653, 6.397, 2.358], [7.523, 2.462, 14.764], [14.243, 10.071, 6.736], [6.498, 1.0, 3.769], [8.488, 1.45, 8.665]]}}, "structure_as_vasp_had_left_it": {"cubic_cell_side_angstrom": 15.042, "positions_angstrom": {"Ge": [[2.945, 5.015, 9.449], [2.567, 11.79, 5.283], [9.649, 2.367, 5.221], [1.639, 0.717, 13.825], [4.825, 9.093, 8.47], [12.896, 0.845, 14.062], [5.528, 8.092, 0.086], [5.278, 1.678, 13.826], [13.395, 5.554, 14.973], [4.779, 7.111, 11.774], [1.72, 8.451, 10.084], [2.652, 10.286, 1.764], [10.76, 3.732, 12.656], [2.61, 3.739, 5.691], [14.53, 13.516, 11.466], [14.743, 4.277, 3.542], [11.057, 9.323, 4.126], [9.282, 0.557, 14.477], [8.173, 8.149, 6.361], [0.788, 3.141, 1.543], [13.358, 10.581, 9.129]], "Sb": [[10.593, 12.751, 11.732], [10.852, 12.699, 1.218], [0.55, 0.605, 7.006], [8.903, 6.715, 13.967]], "Te": [[12.136, 3.187, 4.84], [8.431, 7.081, 8.771], [4.144, 3.964, 13.192], [6.858, 5.961, 0.853], [3.928, 0.645, 0.79], [0.31, 13.148, 5.489], [1.507, 12.652, 1.593], [11.07, 4.261, 0.159], [10.901, 0.63, 1.49], [9.094, 14.804, 5.261], [11.222, 9.133, 9.254], [6.942, 14.031, 1.749], [4.7, 12.833, 13.821], [3.227, 6.855, 14.998], [2.725, 0.091, 8.737], [1.361, 6.169, 11.258], [6.327, 11.905, 5.48], [8.41, 12.13, 3.089], [5.408, 14.915, 11.934], [9.536, 8.136, 2.302], [5.157, 3.808, 6.327], [3.419, 3.148, 2.021], [7.291, 9.919, 9.18], [5.728, 8.377, 5.408], [13.079, 7.49, 13.245], [11.571, 4.341, 8.976], [1.666, 12.83, 9.944], [9.077, 13.234, 9.296], [0.456, 4.19, 14.198], [11.468, 1.615, 8.632], [1.08, 3.956, 7.792], [6.448, 12.631, 9.777], [13.011, 13.112, 14.025], [4.337, 12.965, 3.721], [9.522, 10.374, 5.993], [2.05, 1.372, 4.744], [13.09, 0.601, 4.333], [8.548, 13.091, 14.076], [12.672, 11.146, 3.196], [6.919, 8.608, 12.859], [9.245, 6.262, 4.793], [10.408, 9.851, 0.186], [13.155, 9.362, 0.306], [3.853, 9.63, 11.051], [0.03, 0.646, 1.009], [3.232, 2.681, 10.85], [11.816, 7.114, 5.517], [1.566, 9.031, 14.793], [1.886, 12.887, 13.817], [14.533, 7.428, 7.403], [6.149, 2.306, 10.12], [10.706, 9.857, 11.843], [1.885, 9.494, 4.154], [8.243, 3.018, 3.107], [8.624, 3.836, 7.169], [12.923, 4.474, 11.375], [14.627, 1.054, 11.751], [4.127, 11.786, 7.442], [15.005, 10.132, 11.12], [8.601, 4.955, 11.802], [11.686, 14.065, 6.079], [5.618, 6.187, 9.249], [2.058, 5.557, 3.934], [5.293, 10.184, 1.618], [5.875, 5.705, 4.469], [10.468, 1.125, 12.193], [2.276, 7.883, 7.566], [12.65, 13.123, 9.509], [13.683, 6.414, 2.339], [7.532, 2.472, 14.798], [14.245, 10.13, 6.734], [6.521, 0.994, 3.784], [8.5, 1.441, 8.665]]}}, "notes_on_the_results": {"why_null": "Values of youngs_modulus_gpa, bulk_modulus_gpa and shear_modulus_gpa that aren't known to be sound are left out."}, "run_times": ["melt and quench on a learned NEP in LAMMPS, and an anneal on PET-MAD-S 1.6, 6 runs (98 to 102 atoms): 662 to 1,082 s each on 4 vCPUs (AMD EPYC, Intel Xeon).", "r²SCAN+rVV10 relaxation in our DFT code, 6 runs (98 to 102 atoms): 152 to 226 s each on 8 vCPUs (Intel Xeon).", "r²SCAN optical spectrum and HSE06 levels in our DFT code, 6 runs (98 to 102 atoms): 121 to 342 s each on 16 vCPUs (AMD EPYC, Intel Xeon)."]}